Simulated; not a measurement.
{"molecule": "Pt(acac)", "what": "The cross section and rate for the ionisation of (acetylacetonato)platinum by electrons, with its polarisability, in the gas", "formula": "C5H7O2Pt", "ligands": {"acac": "acetylacetonato"}, "about": "Each species is calculated as one molecule in vacuum, in its lowest form found. Molecules are chosen to fill series, and some have never been made.", "series": ["The ions of M(acac), in the gas", "The ions of PtX, in the gas"], "method": {"structure": "The lowest form found of the neutral, a doublet, from starts that the learned potential OrbMol-v2 proposed. It was relaxed in ωB97X-D3(BJ), in PySCF.", "cross_section": "The binary-encounter-Bethe (BEB) model of Kim and Rudd (Phys. Rev. A 50, 3954), a formula with no fitted constant, on the binding and kinetic energies of Hartree–Fock orbitals from PySCF 2.15.1. Those are in def2-TZVP. The level with the largest share (98%) of the orbital that ωB97X-D3(BJ)'s ion lacks is moved to ωB97M-V's vertical ionisation energy, as is any that lies above that, and the others keep Hartree–Fock's energies, which are often too deep. The rates depend strongly on those levels, so they're rougher than the peak. It's the total over all the ions that a collision gives, but leaves out excitation followed by autoionisation. Orbitals of like energies are listed together. Atoms beyond Ne have that basis uncontracted, and SBKJC core potentials, after Huo and Kim (Chem. Phys. Lett. 319, 576). Ionisation from those cores is left out.", "on_G₀W₀'s_levels": "The same sum, on ωB97X-D3(BJ)'s orbitals in that basis, with their binding energies from PySCF's G₀W₀ (density-fitted, by analytic continuation), and with no level moved. Each estimates a band of the photoelectron spectrum, without spin–orbit coupling, though beyond about 20 eV a real band often breaks up into satellites. Levels that DFT puts deeper than 40 eV only keep DFT's energies, and are marked so. A level's make-up is Löwdin's, in the free atoms' orbitals. Each spin has levels of its own, which only roughly stand for the ion's multiplets.", "dipole_and_polarisability": "ωB97M-V without its VV10 term, in PySCF, with all electrons in x2c-TZVPPall and diffuse functions. The polarisability is the electronic part alone, from the dipole in small static fields."}, "checks_against_measurements": ["On 1 measured peak cross section of a transition metal's compound, BEB on Hartree–Fock's levels is off by 0.30 Å² (2.0%), but that is too few to judge. BEB on G₀W₀'s levels is off by 9.7%.", "The rates, and the cross sections away from the peak, aren't checked.", "On 23 measured first photoelectron bands of transition metals' compounds (mostly closed shells), G₀W₀ is off by a mean of 0.25 eV (2.6%) and at most 0.7 eV, which passes the limit of 5% that was set beforehand. Their deeper levels aren't checked.", "On 16 measured polarisabilities (of hydrides, halides, three metallocenes and OsO4), ωB97M-V is off by a mean of 0.31 Å³ (3.6%), which passes the limit of 6% that was set beforehand, as do its trends. It had no case like this one, so this counts as unchecked."], "vertical_ionisation_energy_eV": {"ωB97M-V": 7.48, "PBE0-D3(BJ)": 7.36, "r²SCAN-D4": 7.21, "B2GP-PLYP-D3(BJ)": 7.41}, "Hartree–Fock_orbitals_[binding_eV,kinetic_eV,electrons]": [[9.0, 41.8, 2], [9.1, 52.1, 1], [9.2, 69.0, 1, "moved to the ionisation energy"], [9.9, 63.7, 1], [10.1, 59.0, 2], [10.6, 66.2, 2], [10.8, 60.7, 1], [11.2, 67.5, 1], [12.0, 56.2, 1], [12.8, 55.0, 1], [13.4, 53.0, 2], [14.2, 45.7, 2], [14.4, 39.3, 2], [14.9, 32.9, 2], [15.2, 36.7, 3], [15.3, 32.9, 1], [16.2, 32.4, 2], [16.5, 49.9, 2], [16.7, 32.4, 2], [18.0, 37.4, 2], [18.5, 48.9, 1], [19.0, 49.7, 1], [20.1, 52.9, 2], [22.0, 46.8, 2], [25.9, 37.6, 2], [27.5, 40.1, 2], [28.8, 44.1, 2], [37.4, 70.2, 4], [68.4, 63.8, 3], [70.3, 63.5, 2], [71.1, 63.8, 1], [119.3, 48.8, 2], [306.6, 435.9, 10], [559.3, 794.4, 4]], "BEB_cross_section_Å²": {"8 eV": 0.0382, "10 eV": 0.398, "12 eV": 1.38, "15 eV": 3.2, "20 eV": 7.25, "30 eV": 13.5, "50 eV": 18.9, "70 eV": 20.4, "100 eV": 20.2, "200 eV": 16.6, "500 eV": 10.0, "1000 eV": 6.16}, "its_peak": {"eV": 80, "Å²": 20.5}, "BEB_rate_coefficient_for_Maxwellian_electrons_m³_per_s": {"kT = 2 eV": {"value": 7.1e-16, "with_the_methods'_highest_and_lowest_ionisation_energies": [7.1e-16, 7.5e-16]}, "kT = 3 eV": {"value": 4.8e-15, "with_the_methods'_highest_and_lowest_ionisation_energies": [4.8e-15, 4.9e-15]}, "kT = 5 eV": {"value": 2.8e-14, "with_the_methods'_highest_and_lowest_ionisation_energies": [2.8e-14, 2.8e-14]}, "kT = 10 eV": {"value": 1.4e-13, "with_the_methods'_highest_and_lowest_ionisation_energies": [1.4e-13, 1.4e-13]}}, "on_G₀W₀'s_levels": {"G₀W₀_levels_[binding_eV,kinetic_eV,electrons,make-up]": [[7.5, 68.9, 1, "52% Pt 5d, 36% O 2p"], [8.2, 54.8, 2, "64% Pt 5d"], [8.3, 62.1, 1, "88% Pt 5d"], [8.5, 53.3, 1, "35% C 2p, 33% Pt 5d"], [8.5, 56.8, 1, "82% Pt 5d"], [8.8, 64.6, 2, "88% Pt 5d"], [9.1, 47.5, 1, "47% Pt 5d, 40% C 2p"], [9.2, 66.7, 1, "88% Pt 5d"], [9.3, 51.1, 1, "62% Pt 5d, 31% C 2p"], [10.8, 57.8, 1, "45% O 2p, 36% C 2p"], [11.3, 57.0, 1, "58% O 2p"], [11.6, 55.2, 1, "42% C 2p, 28% Pt 5d"], [11.7, 56.8, 1, "55% O 2p, 21% C 2p"], [12.8, 46.7, 2, "48% O 2p, 28% C 2p"], [13.2, 39.3, 2, "41% C 2p, 31% O 2p"], [13.9, 34.2, 2, "53% C 2p, 33% H 1s"], [14.0, 39.3, 2, "52% C 2p, 26% H 1s"], [14.4, 34.0, 2, "52% C 2p, 30% H 1s"], [14.7, 48.6, 1, "46% C 2p, 41% O 2p"], [14.8, 50.4, 1, "45% O 2p, 42% C 2p"], [15.2, 32.6, 4, "56% C 2p, 22% O 2p"], [16.2, 36.3, 2, "55% C 2p"], [16.7, 49.8, 2, "43% O 2p, 38% C 2p"], [17.8, 53.7, 2, "44% O 2p"], [19.4, 47.3, 2, "38% C 2p, 27% C 2s"], [22.6, 38.6, 2, "44% C 2s, 30% C 2p"], [24.0, 41.1, 2, "48% C 2s, 22% C 2p"], [24.7, 45.0, 2, "55% C 2s, 22% C 2p"], [31.7, 71.1, 4, "58% O 2s"], [61.6, 64.3, 4, "100% Pt 5p", "DFT's"], [62.7, 64.2, 2, "100% Pt 5p", "DFT's"], [107.7, 50.1, 2, "99% Pt 5s", "DFT's"], [280.6, 435.5, 10, "99% C 1s", "DFT's"], [523.4, 793.8, 4, "100% O 1s", "DFT's"]], "BEB_cross_section_Å²": {"8 eV": 0.0332, "10 eV": 1.04, "12 eV": 2.54, "15 eV": 5.15, "20 eV": 10.2, "30 eV": 17.3, "50 eV": 23.1, "70 eV": 24.4, "100 eV": 23.9, "200 eV": 19.3, "500 eV": 11.5, "1000 eV": 7.04}, "its_peak": {"eV": 76, "Å²": 24.5}, "BEB_rate_coefficient_for_Maxwellian_electrons_m³_per_s": {"kT = 2 eV": 1.3e-15, "kT = 3 eV": 7.9e-15, "kT = 5 eV": 4.1e-14, "kT = 10 eV": 1.8e-13}, "agreement": "Its first level, at 7.54 eV, is 1% below ωB97M-V's vertical ionisation energy without its spin–orbit shift. Its peak is 19% above that on Hartree–Fock's levels, and its rate at kT = 3 eV is 63% above theirs."}, "in_ωB97M-V": {"dipole_moment_D": 1.66, "mean_polarisability_Å³": 15.8}, "atoms_in_ωB97X-D3(BJ)_Å": "Pt 0.000 0.000 0.000; C -3.598 0.080 2.258; C -2.528 0.384 1.233; O -1.489 -0.349 1.345; C -2.769 1.406 0.288; C -1.967 1.898 -0.765; C -2.508 3.020 -1.623; O -0.800 1.511 -1.107; H -4.482 0.720 2.147; H -3.175 0.210 3.266; H -3.896 -0.976 2.162; H -3.737 1.897 0.389; H -1.822 3.879 -1.563; H -3.515 3.336 -1.319; H -2.530 2.690 -2.673", "run_times": ["ωB97X-D3(BJ) relaxations of a neutral species, with its vibrations, and its single points in four functionals and with spin–orbit coupling, and its ions at that structure, its Hartree–Fock orbitals and its dipole in small fields, in PySCF (15 atoms): 1,753 s on 8 vCPUs (AMD EPYC).", "ωB97X-D3(BJ) single points of a neutral and its cation, with the neutral's Hartree–Fock orbitals and G0W0 levels, in PySCF (15 atoms): 211 s on 8 vCPUs (AMD EPYC)."]}